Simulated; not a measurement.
{"formula": "CsYZnSe3", "space_group": "Cmcm", "property": "relaxed structure and ground state", "method": {"name": "optB86b-vdW", "program": "VASP 6.6.1", "in_general": "The crystal is relaxed with density functional theory in VASP, a plane-wave PAW code, using optB86b-vdW, a nonlocal van der Waals functional, with spin. DFT starts from a learned potential's guess (PET-MAD or PET-OMat) where that lies near the starting structure, and from the starting structure too where the guess goes far. A few collinear magnetic orders are tried wherever a moment survives, and the relaxation keeps the starting symmetry unless such an order lowers it. All this is at 0 K, for perfectly ordered crystals, without zero-point energy, spin–orbit coupling or a Hubbard U. VASP gives the energies, forces and stresses, and our own optimiser moves the atoms and the cell, with the stress corrected for the finite cutoff."}, "structure": {"cell": {"a": 4.133, "b": 15.77, "c": 10.887}, "sites": [["Cs", "4c", 0, 0.2579, 0.25], ["Y", "4a", 0, 0, 0], ["Zn", "4c", 0, 0.5405, 0.25], ["Se", "4c", 0, 0.944, 0.25], ["Se", "8f", 0, 0.3799, 0.557]], "relaxed_in": "optB86b-vdW", "starting_structure": "a measured one from the Crystallography Open Database", "before_relaxation": {"space_group": "Cmcm", "cell": {"a": 4.141, "b": 15.814, "c": 10.928}, "sites": [["Cs", "4c", 0, 0.259, 0.25], ["Y", "4a", 0, 0, 0], ["Zn", "4c", 0, 0.5406, 0.25], ["Se", "4c", 0, 0.9456, 0.25], ["Se", "8f", 0, 0.3813, 0.5578]]}}, "values": {"volume_Å3_per_atom": 29.57, "density_g_per_cm3": 4.91, "formation_energy_eV_per_atom": -1.475, "band_gap_eV": 2.1, "least_direct_gap_eV": 2.1, "magnetic_order": "none"}, "measured": ["Measured at 153 K: a = 4.141 Å, b = 15.814 Å and c = 10.928 Å (Mitchell et al., Inorganic Chemistry, 2002; COD 4317677). The relaxed volume is 0.8% smaller. In the measured cell, the relaxed fractional coordinates put every atom within 0.03 Å of its measured place."], "notes_on_the_results": {"notes": ["Relaxed CsYZnSe₃: space group Cmcm, 12 atoms in the primitive cell, 29.57 Å³ per atom, 4.91 g/cm³", "Neighbours: Cs has 8 Se (2 at 3.59, 4 at 3.66 and 2 at 3.86 Å). Y has 6 Se (2 at 2.86 and 4 at 2.87 Å) [YSe₆ octahedron]. Zn has 4 Se (2 at 2.45 and 2 at 2.57 Å) [ZnSe₄ tetrahedron, angles 107 to 118°]. Se1 has 2 Zn at 2.57 Å (107° apart), 2 Y at 2.86 Å and 2 Cs at 3.59 Å. Se2 has 1 Zn at 2.45 Å, 2 Y at 2.87 Å and 3 Cs (2 at 3.66 and 1 at 3.86 Å). The shortest Y–Zn distance is 3.48 Å.", "Formation energy: −1.475 eV per atom, from bcc Cs (space group Im-3m), hcp Y (space group P6_3/mmc), hcp Zn (space group P6_3/mmc) and trigonal Se (space group P3_121).", "Magnetism: no moments survive from a start with parallel spins.", "Band gap (optB86b-vdW): 2.10 eV, direct, at Γ."]}, "run_times": {"this_calculation": ["VASP, optB86b-vdW single point, 2 runs (12 atoms): 81 s (81 k-points) and 1.8 min (20 k-points, spin-polarised, light settings) on 16 vCPUs (AMD EPYC).", "The learned potential PET-OMat, finite-difference Hessian to precondition DFT's relaxation (12 atoms): 11 s on 4 vCPUs (AMD EPYC).", "VASP, optB86b-vdW relaxation (12 atoms, 20 k-points, 4 steps): 5.7 min on 16 vCPUs (AMD EPYC).", "VASP, optB86b-vdW single point with band energies (12 atoms, 48 k-points, bands at 57 k-points): 9.4 min on 16 vCPUs (Intel Xeon).", "Together these used 4.9 vCPU-hours."]}}